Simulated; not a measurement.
{"formula": "Mn5Fe", "space_group": "C2/m", "property": "magnetic ground state among collinear orders", "method": {"name": "r²SCAN", "program": "dft", "known_error": "On metals of V to Ni other than oxides and halides in our tests, it told rightly whether a magnet has a net moment or is an antiferromagnet in 82 of 96, made strong magnets' net moments 14% too large on average, and gave moments to 13 of 22 that have no magnetic order. Its competing phases and elements may have used one too. Put on one zero, their energies agreed within 0.13 meV per atom in nine of ten, but about one magnetic run in fifty ended in another state."}, "notes": ["The moments are spins alone, and a site's is that within a sphere whose radius is about 0.4 of its atom's shortest bond.", "A label such as Mn2 counts that element's sites, in the structure's order.", "r²SCAN puts the magnetic metals Cr, Fe and Co too low in energy beside many of their compounds, so one that has been made can seem unstable, most of all where that element is among its competing phases.", "r²SCAN can give a metal moments that are too large, or that the real one lacks, and can choose the wrong order.", "r²SCAN's large moments on Mn made several metals' volumes over 5% too large in our tests."], "caution": "Some of these results are doubtful; see the notes after them.", "values": {"magnetic_order": "antiferromagnetic", "kind_of_order_is_decided_in_this_method": true, "net_moment_μB_per_formula_unit": 0.0, "site_moments_μB": {"Mn2": [3.44, -3.44], "Mn3": [3.46, -3.46], "Mn1": [3.69, -3.69], "Fe": [2.02, -2.02]}, "list_of_orders": [{"order": "the ground state's order (spins opposed in all of the Mn2–Mn3 pairs at 2.57 Å, none of the Fe–Mn2 pairs at 2.58 Å, none of the Fe–Mn3 pairs at 2.60 Å, all of the Mn1–Mn3 pairs at 2.60 Å and all of the Fe–Mn1 pairs at 2.91 Å)", "energy_meV_per_magnetic_atom": -48}, {"order": "spins opposed in all of the Mn2–Mn3 pairs at 2.57 Å, half of the Fe–Mn2 pairs at 2.58 Å, half of the Fe–Mn3 pairs at 2.60 Å, all of the Mn1–Mn3 pairs at 2.60 Å and none of the Fe–Mn1 pairs at 2.91 Å (2.7 μB on Fe)", "energy_meV_per_magnetic_atom": -26}, {"order": "spins opposed in all of the Mn2–Mn3 pairs at 2.57 Å, half of the Fe–Mn2 pairs at 2.58 Å, half of the Fe–Mn3 pairs at 2.60 Å, none of the Mn1–Mn3 pairs at 2.60 Å and none of the Fe–Mn1 pairs at 2.91 Å (2.7 μB on Fe)", "energy_meV_per_magnetic_atom": -8.4}, {"order": "spins opposed in all of the Mn2–Mn3 pairs at 2.57 Å, half of the Fe–Mn2 pairs at 2.58 Å, half of the Fe–Mn3 pairs at 2.60 Å, all of the Mn1–Mn3 pairs at 2.60 Å and all of the Fe–Mn1 pairs at 2.91 Å", "energy_meV_per_magnetic_atom": 0}, {"order": "Fe opposed to Mn (spins opposed in none of the Mn2–Mn3 pairs at 2.57 Å, all of the Fe–Mn2 pairs at 2.58 Å, all of the Fe–Mn3 pairs at 2.60 Å, none of the Mn1–Mn3 pairs at 2.60 Å and all of the Fe–Mn1 pairs at 2.91 Å) (2.7 μB on Fe)", "energy_meV_per_magnetic_atom": 250}]}, "structure": {"cell": {"a": 9.152, "b": 3.191, "c": 5.805, "beta": 108.25}, "sites": [["Mn", "2a", 0, 0, 0], ["Mn", "4i", 0.3353, 0, 0.659], ["Mn", "4i", 0.338, 0, 0.178], ["Fe", "2c", 0, 0, 0.5]], "relaxed_in": "r²SCAN", "starting_structure": "a calculated one from the Alexandria database"}, "ground_state": {"method": "r²SCAN", "program": "dft", "energy_above_hull_meV_per_atom": 24}, "notes_on_the_results": {"notes": ["By their coarse meshes of k-points, the list's energies can be several meV off.", "The crystal's relaxation moved far from the starting structure.", "The crystal's relaxation began in space group Cm with 6 atoms in the primitive cell, and ended within 0.03 Å of the higher symmetry of space group C2/m.", "Spins are parallel out to 2.55 Å, and opposed in all of the Mn2–Mn2 pairs at 2.57 Å and in all of the Mn1–Mn3 pairs at 2.60 Å.", "This is the lowest state found from 53 collinear starts. The list's distances and energies, per Mn or Fe atom, are from rougher runs with fewer k-points, on the structure relaxed from parallel spins. With the two compared states relaxed and with the full k-points, this state lies 63 meV per Mn or Fe atom below the state that parallel spins led to. Some spins of a parallel start turned over by themselves, so there is no relaxed parallel state to compare with. The list leaves out further states, from −2.8 up."]}}